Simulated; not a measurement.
{"formula": "V3Mo2B6", "space_group": "Cmmm", "property": "relaxed structure and formation energy", "method": {"name": "r²SCAN", "program": "dft", "known_error": "On alloys and other crystals with few anions or none in our tests, it missed measured formation enthalpies by 0.05 eV per atom and volumes by 1.5% on average. Its competing phases and elements may have used any of our builds. Put on one zero, their energies agreed within 0.13 meV per atom in nine of ten, but about one magnetic run in fifty ended in another state."}, "notes": ["A learned potential took the relaxation's first steps, and DFT finished it. No distortion of lower symmetry was looked for, except any that an order of spins or orbitals brings, so the crystal may be unstable against one.", "The hull is built from a list of measured and predicted phases of these elements, in the same method. Most of those were relaxed by a learned potential and then loosely by DFT, which in a few left the potential's cell as it was.", "In our tests the cohesive energies of 22 transition metals missed by 0.4 eV per atom on average, and a compound carries its elements' errors in proportion.", "The states at the Fermi level are averaged over about 0.1 eV.", "A label such as V1 counts that element's sites, in the structure's order.", "The formation energy is relative to bcc V, bcc Mo and α-rhombohedral B.", "Our list of phases has no other structure of this formula, so none was compared."], "structure": {"cell": {"a": 3.018, "b": 21.65, "c": 3.079}, "sites": [["V", "2a", 0, 0, 0], ["V", "4j", 0, 0.1963, 0.5], ["Mo", "4i", 0, 0.3824, 0], ["B", "4i", 0, 0.2729, 0], ["B", "4j", 0, 0.0831, 0.5], ["B", "4j", 0, 0.4604, 0.5]], "relaxed_in": "r²SCAN", "before_relaxation": {"source": "a calculated one, made by putting other elements into a structure from the Materials Project or the Crystallography Open Database and relaxing it with the learned potential PET-OMat", "space_group": "Cmmm", "cell": {"a": 3.026, "b": 21.73, "c": 3.095}, "sites": [["V", "2a", 0, 0, 0], ["V", "4j", 0, 0.1965, 0.5], ["Mo", "4i", 0, 0.3824, 0], ["B", "4i", 0, 0.2727, 0], ["B", "4j", 0, 0.0832, 0.5], ["B", "4j", 0, 0.4603, 0.5]]}}, "values": {"formation_energy_eV_per_atom": -0.733, "energy_above_hull_meV_per_atom": 19, "cohesive_energy_eV_per_atom": 6.41, "band_gap_eV": 0.0, "states_at_fermi_level_per_eV_per_atom": 0.5, "unenhanced_sommerfeld_coefficient_mJ_per_K2_per_mol_of_atoms": 1.17, "density_g_per_cm3": 6.76, "volume_Å3_per_atom": 9.15, "magnetic_order": "none", "dimensions_of_bonding": 3, "is_polar": false, "nearest_neighbours_Å": {"B–B": 1.71, "V–B": 2.26, "Mo–B": 2.28}, "neighbours": {"V1": "12 B (8 at 2.32 and 4 at 2.37 Å), 4 Mo at 2.96 Å and 4 V (2 at 3.02 and 2 at 3.08 Å)", "V2": "7 B (6 at 2.26 and 1 at 2.45 Å), 4 Mo at 2.75 Å and 6 V (2 at 2.77, 2 at 3.02 and 2 at 3.08 Å)", "Mo": "7 B (4 at 2.28, 2 at 2.29 and 1 at 2.37 Å), 6 V (4 at 2.75 and 2 at 2.96 Å) and 4 Mo (2 at 3.02 and 2 at 3.08 Å)", "B1": "2 B at 1.81 Å (113° apart), 6 V at 2.26 Å and 1 Mo at 2.37 Å", "B2": "2 B at 1.78 Å (116° apart), 4 Mo at 2.28 Å and 3 V (2 at 2.37 and 1 at 2.45 Å)", "B3": "3 B (1 at 1.71 and 2 at 1.78 Å), 2 Mo at 2.29 Å and 4 V at 2.32 Å"}, "lowest_mixture_of_other_formulas": [{"formula": "V3B4", "space_group": "P-4m2", "share_of_atoms": 0.636, "formation_energy_eV_per_atom": -0.882, "structure_is_from": "our own calculations"}, {"formula": "MoB", "space_group": "I4_1/amd", "share_of_atoms": 0.364, "formation_energy_eV_per_atom": -0.525, "structure_is_from": "the Materials Project"}], "energy_above_that_mixture_meV_per_atom": 19}, "notes_on_the_results": {"notes": ["No lower state came from starting with parallel or opposed spins."]}, "run_times": {"relaxation_and_ground_state": ["r²SCAN single point, 7 runs (11 atoms): from 9 s (480 k-points, light settings) to 34 s (480 k-points, spin-polarised, light settings) on 4 vCPUs (AMD EPYC), summing to 2.5 min.", "r²SCAN single point, 4 runs: from 8 s (11 atoms, 1,040 k-points) to 19 s (22 atoms, 240 k-points, spin-polarised, light settings) on 16 vCPUs (AMD EPYC), summing to 60 s.", "r²SCAN relaxation, 2 runs (11 atoms): 8 s (432 k-points, 5 steps) and 12 s (1,040 k-points, 4 steps) on 16 vCPUs (AMD EPYC).", "r²SCAN single point with band energies (11 atoms, 585 k-points, bands at 463 k-points): 10 s on 16 vCPUs (AMD EPYC).", "Together these used 34 vCPU-minutes."]}}